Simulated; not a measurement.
{"formula": "CaF2", "space_group": "Fm-3m", "property": "the elastic constants, and the bulk, shear and Young's moduli", "method": {"name": "small strains, starting from the crystal as relaxed in r²SCAN+D3", "program": "our DFT code", "run_in": "r²SCAN+D3", "as_run": ["Our DFT code strained the relaxed crystal, in r²SCAN+D3."], "in_general": "The cell is strained slightly along each independent direction, its atoms are relaxed, and the elastic constants are read from the stresses, in the ground state's own method and magnetic order. The moduli are Hill's means for a dense polycrystal at 0 K. They say how a perfect crystal gives at first, and nothing of when it yields or breaks. Our DFT code, VASP or ABINIT gives the forces and stresses, and our own scripts fit the constants to them. Outside our DFT code they also relax the atoms, and they correct VASP's stress for its cutoff."}, "notes": ["Our DFT code strained the relaxed crystal, in r²SCAN+D3."], "structure": {"cell": {"a": 5.42}, "sites": [["Ca", "4a", 0, 0, 0], ["F", "8c", 0.25, 0.25, 0.25]], "relaxed_in": "r²SCAN+D3", "starting_structure": "a measured one from the Crystallography Open Database"}, "values": {"bulk_modulus_in_GPa": 92, "shear_modulus_in_GPa": 45, "Young's_modulus_in_GPa": 117}, "notes_on_the_results": {"notes": ["Elastic constants in GPa (atoms relaxed under strains of about 1%): C₁₁ = 175, C₁₂ = 50.5, C₄₄ = 36.4.", "A polycrystal, by Hill's mean: bulk modulus 92.1 GPa, shear modulus 45.3 GPa, Young's modulus 117 GPa, Poisson's ratio 0.29."]}, "run_times": {"this_calculation": ["Our DFT code, r²SCAN+D3 relaxation in a fixed cell for the elastic constants, 2 runs (3 atoms, 432 k-points, 3 steps): 17 to 26 s each on 4 vCPUs (Intel Xeon)."]}}